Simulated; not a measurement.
{"formula": "OsSi4As4", "space_group": "P1", "property": "effective masses", "method": {"name": "r²SCAN without spin–orbit coupling or phonons, as the bare bands' conductivity masses, averaged over each edge's carriers at 300 K", "program": "The DFT code and BoltzTraP2 26.3.1", "known_error": "We have no test on the edges of a gap that may lie between d levels, whose masses depend strongly on the functional."}, "notes": ["A carrier's mass is the harmonic mean over directions.", "The distance to the next band is the least at one k-point, among the states within 0.1 eV of the edge.", "Spin–orbit coupling on its heavy atoms can change the masses markedly.", "Coordinates of k are in the reciprocal axes of the conventional cell.", "The remaining notes are on the crystal's structure and ground state.", "The gap in r²SCAN is typically 20 to 30% too narrow, by our tests.", "With spin–orbit coupling a gap in r²SCAN is usually too narrow, so it needn't be nearer the real one than the gap without."], "structure": {"cell": {"a": 5.151, "b": 5.87, "c": 6.417, "alpha": 85.43, "beta": 68.35, "gamma": 70.55}, "sites": [["Os", "1a", 0, 0, 0], ["Si", "1a", 0.2392, 0.3604, 0.4368], ["Si", "1a", 0.3508, 0.6162, 0.8889], ["Si", "1a", 0.6836, 0.7941, 0.2245], ["Si", "1a", 0.8517, 0.9835, 0.7005], ["As", "1a", 0.1651, 0.0277, 0.3237], ["As", "1a", 0.3441, 0.2405, 0.7655], ["As", "1a", 0.6269, 0.4272, 0.1253], ["As", "1a", 0.7666, 0.6578, 0.5692]], "relaxed_in": "r²SCAN", "starting_structure": "a calculated one from the Alexandria database"}, "values": {"electron_mass_mₑ": 0.45, "electron_masses_by_direction_mₑ": {"at 18° from [101]": 0.3, "at 6° from [11−1]": 0.52, "at 13° from [1−10]": 0.73}, "electron_density_of_states_mass_mₑ": 1.4, "effective_density_of_conduction_states_at_300_K_per_cm3": 4e+19, "conduction_bottom_at": "near k = (0.09, 0.37, 0.51)", "distance_to_the_next_conduction_band_eV": 0.2, "hole_mass_mₑ": 1.0, "hole_masses_by_direction_mₑ": {"at 20° from [1−11]": 0.64, "at 8° from [111]": 1.2, "at 20° from [10−1]": 1.7}, "hole_density_of_states_mass_mₑ": 1.0, "effective_density_of_valence_states_at_300_K_per_cm3": 2.7e+19, "valence_top_at": "Γ", "distance_to_the_next_valence_band_eV": 0.22}, "ground_state": {"method": "r²SCAN", "program": "dft", "energy_above_hull_meV_per_atom": 36, "magnetic_order": "none"}, "run_times": {"this_property": ["r²SCAN single point with band energies, 5 runs (9 atoms, 72 k-points): from 12 s (bands at 300 k-points) to 17 s (bands at 255 k-points) on 16 vCPUs, summing to 70 s.", "r²SCAN single point with band energies (9 atoms, 72 k-points, bands at 1 k-point): 14 s on 4 vCPUs (Intel Xeon).", "BoltzTraP2, band interpolation and Boltzmann transport (9 atoms, 5 bands, 685 irreducible k-points): 14 s on 4 vCPUs (AMD EPYC).", "Together these used 21 vCPU-minutes."]}}